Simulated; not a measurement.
{"formula": "Pr4SiBr6", "space_group": "Pbam", "property": "relaxed structure and formation energy", "method": {"name": "r²SCAN+rVV10", "program": "our DFT code"}, "notes": ["The hull is built from a list of measured and predicted phases of these elements, in the same method. Most of those were relaxed by a learned potential and then loosely by DFT, which in a few left the potential's cell as it was.", "The states at the Fermi level are averaged over about 0.1 eV.", "A label such as Pr1 counts that element's sites, in the structure's order.", "The formation energy is relative to double hcp Pr, diamond Si and solid Br₂.", "Our list of phases has no other structure of this formula, so none was compared.", "Pr is calculated as trivalent, with its 4f electrons held in the core, so their moment and levels are left out. Its PAW file is pslibrary's, regenerated with an added f projector that was set by agreement with VASP.", "Holding 4f in the core leaves false steps in formation energy from one lanthanide to the next. The energy above the hull mostly cancels these steps. A frozen 4f shell overstates the lanthanides' contraction."], "structure": {"cell": {"a": 13.531, "b": 14.466, "c": 4.214}, "sites": [["Pr", "4g", 0.115, 0.1651, 0], ["Pr", "4h", 0.1252, 0.9237, 0.5], ["Si", "2a", 0, 0, 0], ["Br", "4g", 0.2317, 0.3471, 0], ["Br", "4h", -0.0085, 0.258, 0.5], ["Br", "4h", 0.2442, 0.5974, 0.5]], "relaxed_in": "r²SCAN+rVV10", "before_relaxation": {"source": "a guess, made by putting other elements into another crystal's structure, and relaxing or resizing it with learned potentials", "space_group": "Pbam", "cell": {"a": 13.644, "b": 14.505, "c": 4.315}, "sites": [["Pr", "4g", 0.1188, 0.1614, 0], ["Pr", "4h", 0.1208, 0.9213, 0.5], ["Si", "2a", 0, 0, 0], ["Br", "4g", 0.2394, 0.3428, 0], ["Br", "4h", 0.0005, 0.2561, 0.5], ["Br", "4h", 0.2452, 0.591, 0.5]]}}, "values": {"formation_energy_eV_per_atom": -1.818, "energy_above_hull_meV_per_atom": 32, "band_gap_eV": 0.0, "states_at_fermi_level_per_eV_per_atom": 0.31, "unenhanced_sommerfeld_coefficient_mJ_per_K2_per_mol_of_atoms": 0.74, "density_g_per_cm3": 4.31, "volume_Å3_per_atom": 37.49, "magnetic_order_without_4f_moments": "none", "dimensions_of_bonding": 3, "is_polar": false, "nearest_neighbours_Å": {"Pr–Si": 2.85, "Pr–Br": 3.0}, "neighbours": {"Pr1": "1 Si at 2.85 Å and 5 Br (2 at 3.00, 2 at 3.01 and 1 at 3.07 Å)", "Pr2": "2 Si at 2.92 Å and 4 Br at 3.07 Å", "Si": "6 Pr (2 at 2.85 and 4 at 2.92 Å) [octahedron]", "Br1": "3 Pr at 3.07 Å", "Br2": "3 Pr (2 at 3.01 and 1 at 3.07 Å)", "Br3": "3 Pr (2 at 3.00 and 1 at 3.07 Å)"}, "lowest_mixture_of_other_formulas": [{"formula": "Pr3SiBr3", "space_group": "I4_132", "share_of_atoms": 0.636, "formation_energy_eV_per_atom": -1.655, "structure_is_by_analogy": true}, {"formula": "PrBr3", "space_group": "P6_3/m", "share_of_atoms": 0.364, "formation_energy_eV_per_atom": -2.19, "structure_is_from": "the Materials Project"}], "energy_above_that_mixture_meV_per_atom": 32}, "notes_on_the_results": {"notes": ["DFT reaches this structure both by itself and after a learned potential has taken the relaxation's first steps. No distortion of lower symmetry was looked for, except any that an order of spins or orbitals brings, so the crystal may be unstable against one.", "Through its 5 Br, Pr1 shares edges with 2 Pr, and corners with 6 Pr (Pr–Br–Pr 84 to 129°). Through its 4 Br, Pr2 shares corners with 8 Pr (Pr–Br–Pr 84 to 129°). That count leaves out Si.", "No lower state came from starting with parallel spins."], "on_the_method": {"known_error": "On compounds with a large volume per atom in our tests, it missed measured formation enthalpies by 0.06 eV per atom and volumes by 1.7% on average. Its competing phases and elements may have used any of our builds. Put on one zero, their energies agreed within 0.13 meV per atom in nine of ten, but about one magnetic run in fifty ended in another state."}}, "run_times": {"relaxation_and_ground_state": ["The learned potential PET-OMat, first guess at the structure, which DFT may not use (22 atoms): 12 s on 4 vCPUs (AMD EPYC).", "Our DFT code, r²SCAN+rVV10 single point, 3 runs (22 atoms): from 28 s (24 k-points, light settings) to 66 s (12 k-points, spin-polarised) on 4 vCPUs (Intel Xeon), summing to 2.7 min.", "Our DFT code, r²SCAN+rVV10 single point, 2 runs (22 atoms, 24 k-points, spin-polarised, light settings): 22 to 32 s each on 16 vCPUs (Intel Xeon).", "Our DFT code, r²SCAN+rVV10 relaxation, 3 runs (22 atoms): from 14 s (16 k-points, 5 steps) to 56 s (48 k-points, 8 steps) on 16 vCPUs (Intel Xeon), summing to 2.0 min.", "Our DFT code, r²SCAN+rVV10 single point with band energies (22 atoms, 56 k-points, bands at 78 k-points): 43 s on 16 vCPUs (Intel Xeon).", "Together these used 69 vCPU-minutes."]}}